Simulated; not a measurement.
{"formula": "CaZrWO6", "space_group": "P-31c", "property": "Bader charges", "method": {"name": "r²SCAN, with Bader's analysis of the density", "program": "our DFT code", "known_error": "In our tests on over 100 crystals, our DFT code's and VASP's mean charges of an element differed by 0.01 e in the median, and by about 0.3 e at most, in perchlorates, where our DFT code's match a calculation with all the electrons."}, "notes": ["A Bader charge is not an oxidation state: in a salt it's usually smaller, and in an alloy it also counts how the atoms share the space.", "Our own script averages the atoms' charges, and gives any maximum of the density on a bond between two like atoms of a non-metal or metalloid to those atoms.", "The values leave out spin–orbit coupling.", "The remaining notes are on the crystal's structure and ground state.", "In a wide-gap oxide of Ti, V, Nb, Ta, Mo or W, the gap in r²SCAN is typically 0 to 15% below the measured edge of absorption, by our tests."], "values": {"mean_charges_e": {"Ca": 1.68, "Zr": 2.66, "W": 3.14, "O": -1.25}, "mean_basin_volumes_Å3": {"Ca": 12.5, "Zr": 10.2, "W": 8.6, "O": 15.0}}, "structure": {"cell": {"a": 5.34, "c": 9.803}, "sites": [["Ca", "2b", 0, 0, 0], ["Zr", "2c", "1/3", "2/3", 0.25], ["W", "2d", "2/3", "1/3", 0.25], ["O", "12i", 0.0238, 0.3787, 0.641]], "relaxed_in": "r²SCAN", "starting_structure": "a calculated one from the Alexandria database"}, "ground_state": {"method": "r²SCAN", "program": "our DFT code", "energy_above_hull_meV_per_atom": 109, "magnetic_order": "none"}, "run_times": {"this_property": ["Our DFT code, r²SCAN single point with Bader charges (18 atoms, 196 k-points): 18 s on 4 vCPUs (AMD EPYC)."]}}